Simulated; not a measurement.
{"formula": "Zn3In2S6", "space_group": "P3m1", "property": "the band gap in LAK, TASK, mTASK or HLE17, semilocal stand-ins for a hybrid", "method": {"name": "a meta-GGA made for gaps, starting from the crystal as relaxed in r²SCAN+rVV10", "program": "VASP 6.6.1", "settings": {"functional": "HLE17"}, "run_in": "HLE17", "in_general": "Each meta-GGA is self-consistent on the ground state's structure and magnetic order, without spin–orbit coupling. In our tests against measured gaps, mean errors for s–p semiconductors and wide-gap insulators were: TASK +0.1 and −0.5 eV, mTASK +0.4 and +0.5, LAK −0.2 and −2.4, HLE17 −0.3 and −1.7, and r²SCAN −0.6 and −2.5. All were low for oxides with empty d shells, and TASK averaged −0.7 in oxides and fluorides. VASP gives the levels, and our own scripts find the band edges. Any check in GPAW calls Libxc through a wrapper of our own for LAK and HLE17, and makes some of its PAW files afresh.", "caveats": ["HLE17's authors scaled its exchange and correlation empirically, partly to match semiconductors' measured band gaps, and this crystal may have been among those used."]}, "values": {"band_gap_in_HLE17_in_eV": 0.26, "excess_of_the_least_direct_gap_over_the_band_gap_in_HLE17_in_eV": 0}, "structure": {"cell": {"a": 3.859, "c": 18.157}, "sites": [["Zn", "1a", 0, 0, 0], ["Zn", "1a", 0, 0, 0.4221], ["Zn", "1b", "1/3", "2/3", 0.5892], ["In", "1b", "1/3", "2/3", 0.1845], ["In", "1c", "2/3", "1/3", 0.7957], ["S", "1a", 0, 0, 0.2401], ["S", "1a", 0, 0, 0.556], ["S", "1a", 0, 0, 0.8764], ["S", "1b", "1/3", "2/3", 0.0461], ["S", "1b", "1/3", "2/3", 0.3847], ["S", "1b", "1/3", "2/3", 0.7232]], "relaxed_in": "r²SCAN+rVV10", "starting_structure": "a calculated one from the Materials Project"}, "notes_on_the_results": {"notes": ["Band gap in HLE17, by VASP, on the structure that r²SCAN+rVV10 gave: 0.26 eV, direct, at Γ.", "Band gap in r²SCAN+rVV10 itself, by our DFT code in the ground state: 0.32 eV, direct, at Γ."]}, "run_times": {"this_calculation": ["VASP, HLE17 ground state and band-edge search (11 atoms, 144 k-points): 7.3 min on 16 vCPUs (AMD EPYC)."]}}